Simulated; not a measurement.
{"fragment": "HCl", "formula": "HCl", "covered_by": "Cl*, 10 in the cell, or 8.9 a nm²", "face": "Mo(110)", "about": "Part of a network of reactions for the thermal atomic layer deposition of Mo on itself. The slab was cut from the crystal at rev-vdW-DF2's lattice (a = 3.149 Å), and is 6.7 Å thick, with its lowest 50% of atoms held. In rev-vdW-DF2's tests of this slab with Cl, CO and an adatom, a finer k-mesh than the energies' moved an energy of adsorption by up to 0.03 eV (1.5%), a wider cell (where the site was the same) by 0.02 eV (0.8%), and more held layers by 0.02 eV (0.9%), where the percentages are of those energies' mean size. ", "method": "Plane-wave PAW DFT in our DFT code. rev-vdW-DF2 made the structures and vibrations, from starts that learned potentials proposed, and r²SCAN+rVV10, optB88-vdW and RPBE are single points on those structures. optB88-vdW is close kin to rev-vdW-DF2, so their agreement shows little. RPBE has no dispersion, so it binds large fragments too weakly, to the slab and to each other. A star marks what is adsorbed. Energies are electronic, with no zero-point energy unless they say so. PET-MAD ran with D3 dispersion. The slab is Mo64, with its lowest 32 atoms held, in a cell of 1.12 nm² by 25 Å, with a dipole correction. Its k-mesh is 2×2 shifted for structures and 3×3 for energies, which are extrapolated from a Gaussian smearing of 0.2 eV. Each energy had a search for lower electronic states. rev-vdW-DF2's also tested for a magnet, and the other methods have spin only where it found one. In a bond or a structure the slab's atoms are marked (s) and the layer's (l), and z is from the slab's highest atom under the layer alone. Atoms count as bonded within 1.22 times the sum of their covalent radii plus 0.1 Å, and hollows of different stacking aren't told apart. Wavenumbers are with the slab held still, so by the reduced mass the stretch of a bond to one of its atoms is too low, by up to about half where that atom is much the lighter. The layer is held still too, so the stretch of a heavy atom's bond to one of its light atoms can be several times too low. The layer's copies are spectators, and whatever the equation names is added to them. Every structure has that same count, which stay whole on the slab but are arranged anew, and its energy is taken against the layer alone, as its own search arranged it, which needn't be the lowest way. What is added can squeeze the spectators into the rest of a small cell, which can cost more than on a wide face at this coverage. Only a metal atom that is added, bare or in a complex, may bond to spectators, and not if one of its ligands is their like. Any other bond to one counts as another species, and so as another step. Whether such a layer would form, or last at a process's temperature, isn't tested here.", "the_layer_alone_in_rev-vdW-DF2": {"copies_by_their_bonds": {"Cl to 3 Mo": 10}}, "known_errors": ["Against 9 binding energies of H, O and small molecules on Ru, Rh and Ir, derived from measurements, the mean absolute error was 0.33 eV (29% of the mean size) in rev-vdW-DF2, 0.49 (43%) in r²SCAN+rVV10, 0.33 (29%) in optB88-vdW and 0.29 (25%) in RPBE. In rev-vdW-DF2, all of them were too strong. RPBE's error is mostly that of NH₃ and two alkanes, which it binds too weakly or not at all. In rev-vdW-DF2, 7 differences between them of over 0.2 eV (0.61 on average) were 25% off, and 100% had the right sign. So rev-vdW-DF2 missed our pass mark (0.2 eV and 25%, with differences under 50% off and 85% right in sign). Trends between faces are barely tested. No measured case had a halogen, a precursor or a large ligand, or was on Mo or a compound.", "That check is of clean faces. Among spectators only two values were checked, water's binding among O on Ru and CO's barrier to burning among O on Rh (with 0.44 of a layer, against the measured 0.5), and the mean absolute error was 0.18 eV (20% of the mean size) in rev-vdW-DF2, 0.33 (37%) in r²SCAN+rVV10, 0.18 (21%) in optB88-vdW and 0.27 (30%) in RPBE. These are too few for a pass.", "A lower arrangement may exist. A fragment that is no step's reactant has seldom had such a start.", "Of 161 random states and tops on covered faces, a search twice as long from another seed found one lower by over 0.1 eV for 29 (18%), by 1.12 eV at most, and only a higher one for 25. It found one for 1 of the 2 that had none.", "In 14 random cases with no spin in the narrower cells, VASP's r²SCAN+rVV10 gave the saddles' heights over their two ends within 0.008 eV of this program's on average (1.0% of their mean size), and 0.04 eV at worst."], "search": "The learned potential PET-MAD relaxed 56 starts, and then 32 changes to the lowest. One more had DFT's state on the clean face, held while the spectators settled. Some were set aside, as it broke up (5 starts); it bonded to a spectator (5 starts). Another learned potential relaxed the lowest again. DFT relaxed 6 of the proposed structures.", "reaction": "HCl(g) → HCl*", "its_energy_eV": {"covered": {"rev-vdW-DF2": -0.19, "r²SCAN+rVV10": -0.21, "optB88-vdW": -0.24, "RPBE": 0.08, "range": "0.32 eV, 178% of their mean size (0.05 eV without RPBE)", "signs": "differ, but only by RPBE's"}, "clean": {"rev-vdW-DF2": -0.36, "r²SCAN+rVV10": -0.43, "optB88-vdW": -0.37, "RPBE": 0.06}}, "rise_from_the_clean_face_eV": {"rev-vdW-DF2": 0.17, "r²SCAN+rVV10": 0.22, "optB88-vdW": 0.14, "RPBE": 0.02, "range": "0.20 eV, 145% of their mean size (0.08 eV without RPBE)", "signs": "too near zero to tell"}, "in_rev-vdW-DF2": {"bonded": "it lies clear of the slab", "bonded_on_the_clean_face": "Cl to 1 Mo", "bonds_to_the_slab_Å": "none, and the nearest contact is 4.02 Å", "own_bonds_Å": {"Cl1–H2": 1.3}, "bader_charge_e": -0.01, "bader_charges_e": {"Cl1": -0.29, "H2": 0.28}, "work_function_eV": {"the_layer_alone": 4.63, "with_it": 4.89}, "wavenumbers_cm-1": "28 43 56 195 216 2740", "to_the_nearest_spectators_Å": ["H2–Cl(l) 2.48", "Cl1–Cl(l) 3.66", "Cl1–Cl(l) 3.81"], "structure_Å": "Cl1 0.00 0.00 4.40; H2 0.05 0.96 3.53; Cl(l) -0.08 2.69 1.76; Cl(l) -1.24 -2.13 1.70; Cl(l) 2.54 0.95 1.72"}, "notes": ["HCl* is bound differently on the clean face (Cl to 1 Mo), so the two faces' values are of unlike states."], "doubts": ["Some of these results are doubtful; see the notes after them."], "notes_on_the_results": {"doubts": ["In rev-vdW-DF2 4 of 5 starts of HCl* on the clean face didn't stay as they were. The lowest of those became Cl* + H*, 2.54 eV below the given state, which may be short-lived."]}, "run_times": ["a search for a fragment's layers with the learned potential PET-MAD (80 atoms): 1,005 s on 16 vCPUs (AMD EPYC).", "anneals by molecular dynamics, and relaxations with a learned potential, and not DFT (74 atoms): 76 s on one shared H100.", "relaxations with a learned potential, and not DFT, 2 runs (74 to 76 atoms): 2 to 3 s each on one shared H100.", "rev-vdW-DF2 relaxation of a slab in our DFT code, 11 runs (74 to 76 atoms): 46 to 235 s each on 16 vCPUs (AMD EPYC).", "rev-vdW-DF2 single point on a slab in our DFT code, with a search for lower electronic states, 4 runs (74 to 76 atoms): 24 to 526 s each on 16 vCPUs (AMD EPYC).", "a search for a fragment's poses with the learned potential PET-MAD (66 atoms): 84 s on 16 vCPUs (AMD EPYC).", "a search for a fragment's poses among spectators with the learned potential PET-MAD (76 atoms): 224 s on 16 vCPUs (AMD EPYC).", "a search for spectators' places around a held fragment with the learned potential PET-MAD (76 atoms): 92 s on 16 vCPUs (Intel Xeon).", "r²SCAN+rVV10 single point on a slab in our DFT code, with a search for lower electronic states, 2 runs (74 to 76 atoms): 152 to 177 s each on 16 vCPUs (AMD EPYC).", "optB88-vdW single point on a slab in our DFT code, with a search for lower electronic states, 2 runs (74 to 76 atoms): 42 to 45 s each on 16 vCPUs (AMD EPYC).", "RPBE single point on a slab in our DFT code, with a search for lower electronic states, 2 runs (74 to 76 atoms): 37 to 41 s each on 16 vCPUs (AMD EPYC).", "rev-vdW-DF2 force constants of an adsorbate by finite differences in our DFT code (76 atoms): 129 s on 16 vCPUs (AMD EPYC)."]}